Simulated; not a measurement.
{"formula": "Mg3AgIn4", "space_group": "C2/m", "property": "relaxed structure and formation energy", "method": {"name": "r²SCAN", "program": "dft", "known_error": "On alloys and other crystals with few anions or none in our tests, it missed measured formation enthalpies by 0.05 eV per atom and volumes by 1.5% on average. Its competing phases and elements may have used any of our builds. Put on one zero, their energies agreed within 0.13 meV per atom in nine of ten, but about one magnetic run in fifty ended in another state."}, "notes": ["DFT took every step of the relaxation. No distortion of lower symmetry was looked for, except any that an order of spins or orbitals brings, so the crystal may be unstable against one.", "The hull is built from a list of measured and predicted phases of these elements, in the same method. Most of those were relaxed by a learned potential and then loosely by DFT, which in a few left the potential's cell as it was.", "In our tests the cohesive energies of 22 transition metals missed by 0.4 eV per atom on average, and a compound carries its elements' errors in proportion.", "The states at the Fermi level are averaged over about 0.1 eV.", "A label such as Mg1 counts that element's sites, in the structure's order.", "The formation energy is relative to hcp Mg, fcc Ag and tetragonal In.", "Our list of phases has no other structure of this formula, so none was compared."], "caution": "Some of these results are doubtful; see the notes after them.", "values": {"formation_energy_eV_per_atom": -0.033, "energy_above_hull_meV_per_atom": 100, "cohesive_energy_eV_per_atom": 2.23, "band_gap_eV": 0.0, "states_at_fermi_level_per_eV_per_atom": 0.39, "unenhanced_sommerfeld_coefficient_mJ_per_K2_per_mol_of_atoms": 0.92, "density_g_per_cm3": 5.61, "volume_Å3_per_atom": 23.66, "magnetic_order": "none", "dimensions_of_bonding": 3, "is_polar": false, "nearest_neighbours_Å": {"Mg–Ag": 2.78, "Ag–In": 2.84, "Mg–In": 3.11, "In–In": 3.16}, "neighbours": {"Mg1": "4 Ag at 2.78 Å, 4 In at 3.14 Å and 2 Mg at 3.18 Å", "Mg2": "9 In at 3.11 to 3.42 Å and 2 Mg at 3.18 Å", "Ag": "4 Mg at 2.78 Å, 2 In at 2.84 Å and 2 Ag at 3.18 Å", "In1": "7 In at 3.16 to 3.26 Å and 5 Mg (2 at 3.27, 2 at 3.31 and 1 at 3.42 Å) [cuboctahedron]", "In2": "1 Ag at 2.84 Å, 6 Mg (2 at 3.11, 2 at 3.12 and 2 at 3.14 Å) and 3 In (1 at 3.16 and 2 at 3.18 Å)"}, "lowest_mixture_of_other_formulas": [{"formula": "Mg3In4", "space_group": "Cmmm", "share_of_atoms": 0.5, "formation_energy_eV_per_atom": -0.123, "structure_is_by_analogy": true}, {"formula": "MgAgIn", "space_group": "P-62m", "share_of_atoms": 0.375, "formation_energy_eV_per_atom": -0.159, "structure_is_from": "Alexandria"}, {"formula": "Mg2In5", "space_group": "P4/mbm", "share_of_atoms": 0.125, "formation_energy_eV_per_atom": -0.096, "structure_is_by_analogy": true}], "energy_above_that_mixture_meV_per_atom": 100, "lower_form_from_a_second_start": {"space_group": "C2/m", "cell": {"a": 20.24, "b": 3.293, "c": 5.393, "beta": 85.68}, "sites": [["Mg", "2a", 0, 0, 0], ["Mg", "4i", 0.1164, 0, 0.6025], ["Ag", "2d", 0, 0.5, 0.5], ["In", "4i", 0.2478, -0.5, 0.7434], ["In", "4i", 0.3788, 0, 0.8861]]}}, "structure": {"cell": {"a": 26.099, "b": 3.178, "c": 4.567, "beta": 91.74}, "sites": [["Mg", "2a", 0, 0, 0], ["Mg", "4i", 0.1507, 0, 0.7405], ["Ag", "2d", 0, 0.5, 0.5], ["In", "4i", 0.2819, 0, 0.7531], ["In", "4i", 0.4032, 0, 0.7698]], "relaxed_in": "r²SCAN", "before_relaxation": {"source": "a calculated one from the Alexandria database", "space_group": "C2/m", "cell": {"a": 25.311, "b": 3.292, "c": 4.664, "beta": 92.69}, "sites": [["Mg", "2a", 0, 0, 0], ["Mg", "4i", 0.1485, 0, 0.7249], ["Ag", "2d", 0, 0.5, 0.5], ["In", "4i", 0.2793, 0, 0.7578], ["In", "4i", 0.4016, 0, 0.7907]]}}, "notes_on_the_results": {"notes": ["Started from a learned potential's guess instead, DFT relaxes the crystal into another form, with space group C2/m and 22.40 Å³ per atom, which is 46 meV per atom lower, and which the energy above the hull doesn't count.", "Neighbours in that form: Mg1 has 4 In at 3.06 Å, 4 Mg (2 at 3.06 and 2 at 3.29 Å) and 4 Ag at 3.16 Å [cuboctahedron]. Mg2 has 2 Ag at 2.96 Å, 3 Mg (1 at 3.06 and 2 at 3.29 Å) and 7 In at 3.10 to 3.27 Å [cuboctahedron]. Ag has 8 Mg (4 at 2.96 and 4 at 3.16 Å), 2 In at 3.10 Å and 2 Ag at 3.29 Å [cuboctahedron]. In1 has 9 In at 3.09 to 3.29 Å and 3 Mg (1 at 3.20 and 2 at 3.27 Å) [cuboctahedron]. In2 has 6 Mg (2 at 3.06, 2 at 3.10 and 2 at 3.22 Å), 1 Ag at 3.10 Å and 5 In (1 at 3.13, 2 at 3.26 and 2 at 3.29 Å) [cuboctahedron].", "The other values and the later notes are of the crystal, and not of that form.", "No moments survive from a start with parallel spins."]}, "run_times": {"relaxation_and_ground_state": ["The learned potential PET-MAD, first guess at the structure, which DFT may not use (8 atoms): 18 s on 4 vCPUs (AMD EPYC).", "r²SCAN single point, 5 runs (8 atoms): from 12 s (60 k-points, spin-polarised) to 22 s (192 k-points, spin-polarised, light settings) on 4 vCPUs, summing to 75 s.", "r²SCAN single point, 3 runs (8 atoms): from 6 s (225 k-points, spin-polarised, light settings) to 10 s (512 k-points) on 16 vCPUs, summing to 25 s.", "r²SCAN relaxation, 5 runs (8 atoms): from 8 s (100 k-points, 5 steps) to 28 s (512 k-points, 9 steps) on 16 vCPUs (AMD EPYC), summing to 94 s.", "r²SCAN single point with band energies (8 atoms, 288 k-points, bands at 314 k-points): 14 s on 16 vCPUs (Intel Xeon).", "Together these used 42 vCPU-minutes."]}}